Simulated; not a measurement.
{"formula": "NbMn2Co3", "space_group": "Cmmm", "property": "Bader charges", "method": {"name": "r²SCAN, with Bader's analysis of the density", "program": "our DFT code", "known_error": "In our tests on over 100 crystals, our DFT code's and VASP's mean charges of an element differed by 0.01 e in the median, and by about 0.3 e at most, in perchlorates, where our DFT code's match a calculation with all the electrons."}, "notes": ["Sites are numbered by element in the order of the structure's list, and are given only where an element's atoms differ by 0.05 e or more.", "A Bader charge is not an oxidation state: in a salt it's usually smaller, and in an alloy it also counts how the atoms share the space.", "Our own script averages the atoms' charges, and gives any maximum of the density on a bond between two like atoms of a non-metal or metalloid to those atoms.", "Electrons between the atoms, as in an electride, count as an atom's unless the density has a maximum there.", "The remaining notes are on the crystal's structure and ground state.", "r²SCAN puts the magnetic metals Cr, Fe and Co too low in energy beside many of their compounds, so one that has been made can seem unstable, most of all where that element is among its competing phases.", "r²SCAN can give a metal moments that are too large, or that the real one lacks, and can choose the wrong order.", "r²SCAN's large moments on Mn made several metals' volumes over 5% too large in our tests."], "structure": {"cell": {"a": 4.181, "b": 12.527, "c": 5.854}, "sites": [["Nb", "4i", 0, 0.3394, 0], ["Mn", "2a", 0, 0, 0], ["Mn", "2d", 0, 0, 0.5], ["Mn", "4j", 0, 0.3319, 0.5], ["Co", "4l", 0, 0.5, 0.2571], ["Co", "8n", 0, 0.1671, 0.2524]], "relaxed_in": "r²SCAN", "starting_structure": "a calculated one from the Alexandria database"}, "values": {"mean_charges_e": {"Nb": 1.05, "Mn": 0.45, "Co": -0.65}, "charges_of_unlike_sites_e": {"Mn1": 0.41, "Mn2": 0.51, "Mn3": 0.44}, "mean_basin_volumes_Å3": {"Nb": 13.1, "Mn": 11.4, "Co": 13.6}}, "ground_state": {"method": "r²SCAN", "program": "our DFT code", "energy_above_hull_meV_per_atom": 20, "magnetic_order": "ferromagnetic"}, "run_times": {"this_property": ["Our DFT code, r²SCAN single point with Bader charges (12 atoms, 560 k-points, spin-polarised): 77 s on 16 vCPUs (Intel Xeon)."]}}